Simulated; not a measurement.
{"formula": "BaMnO3", "space_group": "P6_3/mmc", "property": "relaxed structure and ground state", "method": {"name": "PBE0", "program": "dft", "in_general": "The crystal is relaxed with density functional theory in a plane-wave PAW code, using PBE0, a hybrid functional with a quarter of exact exchange, with spin. DFT starts from a learned potential's guess (PET-MAD or PET-OMat) where that lies near the starting structure, and from the starting structure too where the guess goes far. A few collinear magnetic orders are tried wherever a moment survives, and the relaxation keeps the starting symmetry unless such an order lowers it. All this is at 0 K, for perfectly ordered crystals, without zero-point energy, spin–orbit coupling, a Hubbard U or long-range dispersion forces. Here r²SCAN relaxes each crystal first and searches its magnetic orders. PBE0 then relaxes it again on a coarser k-mesh, and its energy is corrected to the usual mesh by the change that r²SCAN shows between the two. In HSE06, where we tested it, that leaves an error of about 2 meV per atom in an insulator, and up to 20 in a metal. Where both functionals give a crystal no moments and a gap of over 0.15 eV, and r²SCAN shows that the coarser mesh displaces its structure, that is corrected in the same way."}, "structure": {"cell": {"a": 5.709, "c": 4.822}, "sites": [["Ba", "2c", "1/3", "2/3", 0.25], ["Mn", "2a", 0, 0, 0], ["O", "6h", 0.8529, 0.7058, 0.25]], "relaxed_in": "PBE0", "starting_structure": "a calculated one from the Materials Project", "before_relaxation": {"space_group": "P6_3mc", "cell": {"a": 5.721, "c": 4.882}, "sites": [["Ba", "2b", "1/3", "2/3", 0], ["Mn", "2a", 0, 0, 0.2344], ["O", "6c", 0.1477, 0.8523, 0.4842]]}}, "values": {"volume_Å3_per_atom": 13.61, "density_g_per_cm3": 5.86, "formation_energy_eV_per_atom": -2.327, "band_gap_eV": 4.74, "least_direct_gap_eV": 4.74, "magnetic_order": "antiferromagnetic", "net_spin_moment_μB_per_formula_unit": 0.0, "largest_atomic_spin_moment_μB": 2.54}, "measured": ["Measured at an unlisted temperature: a = 5.699 Å and c = 4.815 Å (Cussen and Battle, Chemistry of Materials 12, 831, 2000; COD 4002228). The relaxed volume is 0.5% larger. In the measured cell, the relaxed fractional coordinates put every atom within 0.03 Å of its measured place."], "notes_on_the_results": {"notes": ["Relaxed BaMnO₃: space group P6_3/mmc, 10 atoms in the primitive cell, 13.61 Å³ per atom, 5.86 g/cm³", "The crystal began in space group P6_3mc with 10 atoms in the primitive cell, and ended within 0.03 Å of this higher symmetry.", "Neighbours: Ba has 12 O (6 at 2.86 and 6 at 3.03 Å) [BaO₁₂ anticuboctahedron]. Mn has 6 O at 1.89 Å [MnO₆ octahedron, angles 84 to 96°]. O has 2 Mn at 1.89 Å (79° apart) and 4 Ba (2 at 2.86 and 2 at 3.03 Å). The shortest Mn–Mn distance is 2.41 Å and Ba–Mn 3.51 Å.", "DFT ends in this structure both from the starting structure and from a learned potential's guess.", "Formation energy: −2.327 eV per atom, from bcc Ba (space group Im-3m), antiferromagnetic δ-Mn (space group Im-3m, not its usual form) and O₂ molecules.", "Magnetism: antiferromagnetic, with no net moment. Spins are opposed in all of the Mn–Mn pairs at 2.41 Å. The spins form alternating (102) layers, 2.2 Å apart. The moments within atomic spheres, whose radii are about 0.4 of each atom's shortest bond and so grow with it, are Mn ±2.54 μB. r²SCAN searched the magnetic orders from seven collinear starts, and its best with opposed spins was then relaxed in PBE0, as were parallel spins. In PBE0 it lies 114 meV per Mn below them. In r²SCAN itself, the best order with opposed spins lies 160 meV per Mn below parallel spins.", "r²SCAN had relaxed the crystal to 13.58 Å³ per atom.", "The first relaxation, in r²SCAN, removed the written distortion, so PBE0 was also started from the starting structure. That start ended within 4 meV per atom of the first, which is too near to rank them on these k-meshes. The first one's result is given.", "Band gap (PBE0): 4.74 eV, direct. That is in the zone of the magnetic cell, which is twice as large as the crystal's primitive cell and folds its bands. On this structure r²SCAN's gap is 2.73 eV, and its least direct gap is 2.79 eV."]}, "run_times": {"this_calculation": ["The learned potential PET-OMat, first guess at the structure, which DFT may not use (10 atoms): 10 s on 4 vCPUs (Intel Xeon).", "r²SCAN single point, 23 runs: from 5 s (10 atoms, 4×4×4 k-mesh, light settings) to 20 s (10 atoms, 392 k-points, spin-polarised) on 4 vCPUs, summing to 4.3 min.", "r²SCAN single point, 4 runs (20 atoms, 144 k-points, spin-polarised): 9 to 22 s each on 16 vCPUs, summing to 52 s.", "r²SCAN relaxation, 3 runs (10 atoms, spin-polarised): from 9 s (80 k-points, 2 steps) to 15 s (80 k-points, 7 steps) on 4 vCPUs (AMD EPYC), summing to 35 s.", "r²SCAN relaxation, 3 runs (spin-polarised): from 9 s (10 atoms, 392 k-points, 2 steps) to 15 s (20 atoms, 36 k-points, 7 steps) on 16 vCPUs (AMD EPYC), summing to 39 s.", "PBE0 single point, 6 runs (spin-polarised): from 22 s (10 atoms, 4×4×4 k-mesh) to 51 s (20 atoms, 32 k-points) on 16 vCPUs (AMD EPYC), summing to 3.7 min.", "PBEsol+U single point, 6 runs (spin-polarised): from 5 s (10 atoms, 3×3×3 k-mesh) to 10 s (20 atoms, 12 k-points) on 4 vCPUs (AMD EPYC), summing to 38 s.", "PBE0 single point, 6 runs (spin-polarised): from 40 s (10 atoms, 4×4×4 k-mesh) to 4.7 min (20 atoms, 32 k-points) on 16 vCPUs, summing to 11 min.", "PBE0 relaxation, 4 runs (spin-polarised): from 57 s (10 atoms, 4×4×4 k-mesh, 7 steps) to 2.1 min (10 atoms, 4×4×4 k-mesh, 6 steps) on 16 vCPUs (AMD EPYC), summing to 6.2 min.", "r²SCAN single point with band energies, 2 runs (20 atoms, 144 k-points, spin-polarised): 14 s (bands at 8 k-points) and 16 s (bands at 72 k-points) on 16 vCPUs.", "PBE0 single point with band energies (20 atoms, 32 k-points, bands at 1 k-point, spin-polarised): 56 s on 16 vCPUs (Intel Xeon).", "Together these used 6.7 vCPU-hours."]}}